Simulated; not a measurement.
{"formula": "BaFe2Se3", "space_group": "Pnma", "property": "sound speeds, the Debye temperature, and rough estimates of the thermal conductivity", "method": {"name": "Christoffel's equation for sound, starting from the crystal as relaxed in BEEF-vdW", "program": "VASP 6.6.1", "run_in": "BEEF-vdW", "by_quantity": ["Debye temperature, longitudinal speed of sound, transverse speed of sound: BEEF-vdW, from the elastic constants"], "in_general": "The elastic constants, from strained cells in the ground state's own method, give the speeds and the Debye temperature. Cahill's model gives the conductivity of a glass, and Slack's formula a rough one for the crystal, with no scattering calculated and the anharmonicity guessed from Poisson's ratio. In our test on 51 measured crystals, with r²SCAN's elastic constants, Slack's was typically off by a factor of 2.6, either way. The ground state's own program gives the stresses. Our own scripts fit the elastic constants to them, and apply the published formulas."}, "values": {"longitudinal_sound_speed_of_a_polycrystal_in_km/s": 3.04, "shear_sound_speed_of_a_polycrystal_in_km/s": 1.68, "Debye_mean_of_the_sound_speeds_in_km/s": 1.85, "highest_sound_speed_in_any_direction_in_km/s": 3.85, "lowest_sound_speed_in_any_direction_in_km/s": 1.35, "acoustic_impedance_of_a_polycrystal_in_MRayl": 15.7, "Debye_temperature_from_the_elastic_constants_in_K": 185, "least_lattice_thermal_conductivity_at_300_K_by_Cahill's_model_in_W/(m_K)": 0.39, "lattice_thermal_conductivity_at_300_K_by_Slack's_formula_in_W/(m_K)": 0.7}, "structure": {"cell": {"a": 12.289, "b": 5.437, "c": 9.37}, "sites": [["Ba", "4c", 0.1813, 0.25, 0.0243], ["Fe", "8d", 0.0105, 0.0001, 0.3439], ["Se", "4c", 0.114, 0.25, 0.5144], ["Se", "4c", 0.3483, 0.25, 0.7364], ["Se", "4c", 0.4085, 0.25, 0.3244]], "relaxed_in": "BEEF-vdW", "starting_structure": "a measured one from the Crystallography Open Database"}, "notes_on_the_results": {"notes": ["Sound, from the elastic constants by VASP's BEEF-vdW: in a polycrystal 3.04 km/s lengthwise and 1.68 in shear, from a bulk modulus of 28.2 GPa, a shear modulus of 14.6 GPa and a density of 5.16 g/cm³. Its acoustic impedance is 15.7 MRayl.", "The three waves' speeds in km/s are 2.54, 1.71 and 1.35 along a; 3.85, 1.95 and 1.35 along b; 3.01, 1.95 and 1.71 along c. Over all directions they range from 1.35 to 3.85.", "Debye temperature: 185 K, from a mean speed of 1.85 km/s, which is over the single crystal's directions and weights the slowest waves most.", "Cahill's model gives 0.39 W/(m K) at 300 K for the conductivity that its lattice would have as a glass, which is roughly the least that it could have.", "Slack's formula gives 0.71 W/(m K) at 300 K, for 24 atoms in the primitive cell and a Grüneisen parameter of 1.65, which is only guessed from Poisson's ratio, 0.28. No scattering of phonons was calculated."]}, "run_times": {"this_calculation": ["The learned potential PET-OMat, finite-difference Hessian to precondition DFT's relaxation, 7 runs (24 atoms): 9 to 12 s each on 4 vCPUs (Intel Xeon), summing to 80 s.", "VASP, BEEF-vdW relaxation in a fixed cell for the elastic constants, 7 runs (24 atoms, 330 k-points, spin-polarised): from 68 min (2 steps) to 12 h (10 steps) on 32 vCPUs, summing to 54 h.", "VASP, BEEF-vdW single point for the elastic constants (24 atoms, 330 k-points, spin-polarised): 46 min on 32 vCPUs (AMD EPYC).", "Together these used 1756 vCPU-hours."]}}